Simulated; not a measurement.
{"defect": "interstitial O", "place": "5.0 Å into the amorphous In₂O₃ from interface 2, amorphous In₂O₃ over amorphous HfO₂", "stack": "amorphous HfO₂ on amorphous In₂O₃", "series": ["interstitial O in a stack of amorphous HfO₂ on amorphous In₂O₃, by its depth at interface 2, amorphous In₂O₃ over amorphous HfO₂"], "model": "The clean cell has 250 atoms and is 11.0 × 11.0 Å in the plane. It repeats 14 Å of amorphous In₂O₃ and 12 Å of amorphous HfO₂, with no vacuum. The periodic stack has 14 Å of amorphous In₂O₃ and 12 Å of amorphous HfO₂, with two abrupt interfaces and no hydrogen. Both glasses were melted and quenched together, with walls to keep their cations from mixing, on the learned potential NEP89, and then annealed on the learned potential PET-MAD, while a restraint kept the layers from polarising along the normal. This one was chosen from 8 that r²SCAN relaxed, by their energies, gaps, built-in fields and odd coordinations. r²SCAN aged it by keeping whichever of 420 local disturbances lowered it without ordering the glass further, and relaxed its atoms and its period at a fixed area. It is one model of many possible local structures.", "method": "Plane-wave PAW DFT in our DFT code, with waves that fade out about a cutoff of 510 eV and end at 561, the one k-point (¼, ¼, ¼) and 0.01 eV of Gaussian smearing. The meta-GGA r²SCAN and the screened hybrid HSE06 each relaxed all the atoms, at a fixed lattice. The learned potential PET-MAD, which knows no charge, relaxed 78 starts near this site and proposed 32 forms. Rough neutral single points, and then the relaxed states' orbitals, suggested which charges could be stable with the Fermi level between about -0.2 and 2.3 eV on HSE06's scale below. No charge past ±4 was tried, nor past ±2 in a cell that differs from the clean one only by an O atom or an added H. r²SCAN relaxed the likeliest forms, and some that were built by rule, with the charge +2, +1, 0, −1 or −2. In each charge that it held, it also relaxed any new form among the lowest two that another learned potential found from those forms and 32 or more distortions. That search had two rounds, whose starts and forms are counted together, repeats included. The second had more and other distortions, and handed up to twice as many forms to r²SCAN. HSE06 relaxed the lowest of them and further starts, with the charge +2, +1, 0, −1 or −2. Each charge's lowest state was then solved again, in every functional, with a free spin and a search for lower electronic states. A charge counts only if it stays at the defect. Its periodic images are removed by this study's own solution of Komsa and Pasquarello's model, with a Gaussian charge and a fitted dipole between layers of calculated permittivity, lined up at the far atoms. As a check, HSE06 relaxed each state again in a cell of twice the area, without that search. A layer's band edges are calculated apart, in the same functional on a k-mesh, and lined up by the potential at its inner atoms. They are the bulk material's, and lack a thin layer's confinement, though a monolayer's are those of the lone sheet. A crystal's have r²SCAN's shift from spin–orbit coupling, which nothing else has, and a glass's lie in the tails of its bands. No energy has vibrations or temperature.", "known_errors": "Against 10 measured levels of dangling bonds at Si and SiC under SiO₂, HSE06 was 0.58 eV off on average (28% of the gap). That failed our check, as it did no better between like cases than predicting no change. On Si its +1/0 levels were on average 0.31 eV too low (28%), and its 0/−1 levels 0.13 eV too high (12%). On SiC those of a C adatom over a second-layer C, which may not be the measured centre, were 2.01 eV too high (62%). Against 46 measured levels of main-group defects in bulk crystals, placed in the middle of such stacks' channels, HSE06 gave a value for 43, and was 0.13 eV off on average (7% of the gap). That missed our marks, but beat predicting no change between like cases. Against 24 measured levels of transition metals placed likewise, HSE06 was 0.18 eV off on average (13% of the gap). That passed our check. Against 9 measured levels in insulators, which are less surely assigned, HSE06 gave a value for 7, and was 0.54 eV off on average (8% of the insulator's calculated gap), mostly too low. That missed our marks, but beat predicting no change between like cases. Against 36 measured valence offsets at insulators, HSE06 was 0.73 eV off on average (36% of their size), mostly too low. That missed our marks, but beat predicting no change between like cases. HSE06's isotropic hyperfine couplings were a median of 22% from 9 measured ones. That missed our marks, but beat predicting no change between like cases. A 4×4 k-mesh moved r²SCAN's formation energies of seven defects by up to 0.03 eV (about 1%) in a stack on Si that is 12 Å wide, and a Si vacancy's by 0.18 eV (about 5%) in one of 11 Å. The search for forms had one round unless the method says two, and it can miss a lower one, above all in a glass. After one round, a harder search put some charge over 0.1 eV lower in r²SCAN in 18 of 70 random defects, by 0.55 eV on average (19% of those formation energies) and up to 1.3. After two, a third round did so in 8 of 50 others, by 0.47 eV on average (23% of those formation energies) and up to 1.0. A state with fewer than two unpaired electrons had our DFT code's light search for lower electronic states, and its standard one lowered none of 180 such states. In 139 defects, VASP's r²SCAN levels on the same structures differed by 0.02 eV on average (0.8% of the first layer's HSE06 gap).", "notes": ["In HSE06 these atoms have left their sites in the clean stack, by up to 2.2 Å: in charge 0, −1 and −2, O125, O209 and O213. The energies and levels of such a charge include that rearrangement.", "In charge +1 the atoms ended in different forms in HSE06 and r²SCAN, so part of their difference is one of structure.", "In HSE06's charge 0 the stack has rebonded well beyond the defect, and an atom over 5 Å away has moved by over 1 Å. Its energy and levels include that rearrangement.", "In HSE06's charge +1 the added atom has displaced one of the stack's own, which leaves O64 as the interstitial. ", "In HSE06's charge 0 the added atom has pushed one of the stack's own over 2 Å away. The place given is the added atom's, and the trap may lie several Å from it.", "In HSE06's charge 0, −1 and −2 the atoms that have moved or rebonded reach nearly or right across the cell, so that form may need its own periodic images. ", "A level within about 1 eV of an edge of amorphous In₂O₃ may be that of a carrier which the glass traps by itself, beside the defect.", "In charge +2 it lies 5.6 Å into the amorphous In₂O₃ from interface 1, amorphous In₂O₃ under amorphous HfO₂.", "In charge +1 it lies 3.6 Å into the amorphous In₂O₃ from interface 1, amorphous In₂O₃ under amorphous HfO₂.", "At a level outside the gap of amorphous In₂O₃, one of the two charges would in time give its carrier to those bands. It stays at the defect here, since this thin cell's gap is wider or its own atoms hold it."], "conventions": "Edges, levels and orbitals count from each functional's own valence edge of amorphous In₂O₃, where that layer comes nearest to the defect. A formation energy has the Fermi level there, and exchanges atoms with O₂ molecules. Atoms keep their numbers in the clean stack. The near atoms' places count from the defect's centre, with z across the layers. Each is at its periodic image nearest that, so a bond may cross the cell's edge. An IAO charge is an atom's charge in our DFT code's intrinsic atomic orbitals. A distortion includes any shift of whole layers against each other, which so small a cell can exaggerate.", "band_edges_eV": {"HSE06": {"amorphous In₂O₃": {"valence": 0.0, "conduction": 2.04}, "amorphous HfO₂": {"valence": -0.08, "conduction": 5.48}}, "HISS": {"amorphous In₂O₃": {"valence": 0.0, "conduction": 2.96}, "amorphous HfO₂": {"valence": -0.1, "conduction": 6.25}}, "TASK": {"amorphous In₂O₃": {"valence": 0.0, "conduction": 2.02}, "amorphous HfO₂": {"valence": -0.08, "conduction": 5.23}}, "r²SCAN": {"amorphous In₂O₃": {"valence": 0.0, "conduction": 1.12}, "amorphous HfO₂": {"valence": -0.05, "conduction": 4.39}}}, "lowest held charges as the Fermi level rises through the gap of amorphous In₂O₃": {"HSE06": ["+2", "0"], "HISS": ["+2", "0", "−2"], "TASK": ["+2", "0", "−2"], "r²SCAN": ["+2", "0"]}, "charge_transition_levels": [{"charges": "+2/+1", "eV": {"HSE06": 1.96, "HISS": 2.4, "TASK": 0.9, "r²SCAN": 1.13}, "against amorphous In₂O₃": {"in the gap": ["HSE06", "HISS", "TASK"], "over the conduction edge": ["r²SCAN"]}, "in_HSE06": {"both_charges_can_be_the_lowest": false, "mass_weighted_distortion_angstrom_root_u": 9.2, "note": "The two charges differ in their bonds, so the distortion and any relaxation energy include that rebonding, which may have a barrier.", "from the edges of amorphous In₂O₃, eV": {"over_valence": 1.96, "under_conduction": 0.08}, "from the edges of amorphous HfO₂, eV": {"over_valence": 2.04, "under_conduction": 3.52}, "eV in a cell of twice the area": 2.03}}, {"charges": "+2/0", "eV": {"HISS": 1.75, "TASK": 0.63, "r²SCAN": 0.74}, "against amorphous In₂O₃": {"in the gap": ["HSE06", "HISS", "TASK", "r²SCAN"]}, "in_HSE06": {"both_charges_can_be_the_lowest": true, "mass_weighted_distortion_angstrom_root_u": 40.7, "note": "The two charges differ in their bonds, so the distortion and any relaxation energy include that rebonding, which may have a barrier.", "from the edges of amorphous In₂O₃, eV": {"under_conduction": 0.64}, "from the edges of amorphous HfO₂, eV": {"over_valence": 1.48, "under_conduction": 4.08}}}, {"charges": "+1/0", "eV": {"HSE06": 0.84, "HISS": 1.09}, "against amorphous In₂O₃": {"in the gap": ["HSE06", "HISS", "TASK", "r²SCAN"]}, "in_HSE06": {"both_charges_can_be_the_lowest": false, "mass_weighted_distortion_angstrom_root_u": 42.2, "note": "The two charges differ in their bonds, so the distortion and any relaxation energy include that rebonding, which may have a barrier.", "from the edges of amorphous In₂O₃, eV": {"over_valence": 0.84, "under_conduction": 1.2}, "from the edges of amorphous HfO₂, eV": {"over_valence": 0.92, "under_conduction": 4.64}, "at the fixed atoms of charge +1": {"vertical_level_eV": 3.17, "relaxation_energy_eV": 2.33}}}, {"charges": "0/−1", "eV": {"HSE06": 2.61, "HISS": 3.12, "TASK": 1.74}, "against amorphous In₂O₃": {"over the conduction edge": ["HSE06", "HISS", "r²SCAN"], "in the gap": ["TASK"]}, "in_HSE06": {"both_charges_can_be_the_lowest": false, "mass_weighted_distortion_angstrom_root_u": 13.7, "note": "The two charges differ in their bonds, so the distortion and any relaxation energy include that rebonding, which may have a barrier.", "note_on_the_distortion": "Its largest move is O73's, about 5 Å from the defect, and may be a rearrangement of the stack's own. The atoms within 5 Å of the defect give 9.1 Å√u.", "from the edges of amorphous In₂O₃, eV": {"over_valence": 2.61, "under_conduction": -0.57}, "from the edges of amorphous HfO₂, eV": {"over_valence": 2.69, "under_conduction": 2.87}}}, {"charges": "0/−2", "eV": {"HSE06": 2.08, "HISS": 2.52, "TASK": 1.43, "r²SCAN": 1.17}, "against amorphous In₂O₃": {"over the conduction edge": ["HSE06", "r²SCAN"], "in the gap": ["HISS", "TASK"]}, "in_HSE06": {"both_charges_can_be_the_lowest": true, "mass_weighted_distortion_angstrom_root_u": 18.9, "note": "The two charges differ in their bonds, so the distortion and any relaxation energy include that rebonding, which may have a barrier.", "from the edges of amorphous In₂O₃, eV": {"over_valence": 2.08, "under_conduction": -0.04}, "from the edges of amorphous HfO₂, eV": {"over_valence": 2.16, "under_conduction": 3.4}}}, {"charges": "−1/−2", "eV": {"HSE06": 1.55, "HISS": 1.92, "TASK": 1.12, "r²SCAN": 0.93}, "against amorphous In₂O₃": {"in the gap": ["HSE06", "HISS", "TASK", "r²SCAN"]}, "in_HSE06": {"both_charges_can_be_the_lowest": false, "mass_weighted_distortion_angstrom_root_u": 8.9, "note": "The two charges differ in their bonds, so the distortion and any relaxation energy include that rebonding, which may have a barrier.", "note_on_the_distortion": "Its largest move is O129's, about 12 Å from the defect, and may be a rearrangement of the stack's own. The atoms within 5 Å of the defect give 3.9 Å√u.", "from the edges of amorphous In₂O₃, eV": {"over_valence": 1.55, "under_conduction": 0.49}, "from the edges of amorphous HfO₂, eV": {"over_valence": 1.63, "under_conduction": 3.93}, "at the fixed atoms of charge −1": {"vertical_level_eV": 3.14, "relaxation_energy_eV": 1.59}, "at the fixed atoms of charge −2": {"vertical_level_eV": 0.42, "relaxation_energy_eV": 1.13}}}], "U = E(q+1) + E(q−1) − 2E(q), in eV, by q": {"+1": {"HSE06": -1.12, "HISS": -1.31, "TASK": -0.53}, "0": {"HSE06": 1.77, "HISS": 2.02, "TASK": 1.37}, "−1": {"HSE06": -1.06, "HISS": -1.2, "TASK": -0.61}}, "charge_states": [{"charge": "+2", "formation_energy_eV": {"HSE06": -2.33, "HISS": -3.33, "r²SCAN": -0.84}, "in_HSE06": {"net_spin_moment_mu_B": 0, "atoms": [{"atom": "O251", "bonds_angstrom": {"O64": 1.415, "In15": 2.205, "In48": 2.237}, "bond_angles_degrees": [100.3, 105.4, 145.6], "iao_charge": -0.41}, {"atom": "In13", "bonds_angstrom": {"O60": 2.052, "O185": 2.058, "O84": 2.083, "O56": 2.102, "O174": 2.21}, "iao_charge": 1.19, "iao_charge_in_the_clean_stack": 1.19}, {"atom": "O90", "bonds_angstrom": {"In38": 2.092, "In1": 2.132, "Hf146": 2.217}, "bond_angles_degrees": [104.7, 105.3, 108.1], "iao_charge": -0.83, "iao_charge_in_the_clean_stack": -0.81}, {"atom": "In15", "bonds_angstrom": {"O87": 2.087, "O127": 2.098, "O88": 2.205, "O251": 2.205, "O111": 2.282, "O96": 2.299}, "iao_charge": 1.24, "iao_charge_in_the_clean_stack": 1.22}, {"atom": "O64", "bonds_angstrom": {"O57": 1.394, "O251": 1.415, "In46": 2.457}, "bond_angles_degrees": [103.8, 105.4, 105.9], "iao_charge": 0.01, "iao_charge_in_the_clean_stack": -0.84}, {"atom": "In46", "bonds_angstrom": {"O97": 2.098, "O120": 2.106, "O226": 2.112, "O225": 2.2, "O220": 2.218, "O64": 2.457}, "iao_charge": 1.24, "iao_charge_in_the_clean_stack": 1.23}, {"atom": "O57", "bonds_angstrom": {"O64": 1.394, "In8": 2.138, "In1": 2.229}, "bond_angles_degrees": [106.1, 115.3, 124.3], "iao_charge": -0.41, "iao_charge_in_the_clean_stack": -0.85}, {"atom": "In48", "bonds_angstrom": {"O67": 2.11, "O97": 2.137, "O125": 2.143, "O79": 2.19, "O251": 2.237}, "iao_charge": 1.24, "iao_charge_in_the_clean_stack": 1.23}], "new_bonds_angstrom": {"In2–O216": 2.47, "In13–O174": 2.21, "In15–O251": 2.21, "In46–O220": 2.22, "In48–O251": 2.24, "O57–O64": 1.39, "O64–O251": 1.41}, "broken_bonds_angstrom": {"In13–O90": 2.89, "In15–O64": 2.82, "In46–O57": 3.14, "In48–O64": 2.95}, "largest_move_of_a_host_atom_angstrom": {"within 5 Å": 1.74, "beyond": 0.53}, "included_correction_for_periodic_images_eV": 0.15, "near_atoms_angstrom": {"O125": [1.11, -0.42, 0.61], "In28": [-0.95, -0.62, -1.31], "O67": [-1.87, -0.45, 0.82], "O74": [-1.08, 1.48, -1.26], "In48": [-0.3, -1.17, 2.04], "O209": [0.86, -1.2, -2.07], "O122": [-0.71, -2.53, -0.18], "In19": [2.25, -1.34], "In50": [-2.21, 1.55, 0.59], "In27": [1.45, -2.35], "O58": [2.07, 2.04, 0.15], "O194": [-0.79, 2.88, 1.48], "O92": [1.36, 1.25, -3.03], "O97": [1.41, -0.84, 3.26], "O213": [3.34, -1.41, -0.86], "O251": [-1.24, 0.19, 3.54], "O79": [-1.57, -2.92, 2.41], "O226": [1.59, 1.82, 3.41], "O127": [-3.56, 1.88, 2.18], "O64": [-0.83, -0.31, 4.8], "O57": [-0.81, -1.69, 4.67], "In46": [1.52, 0.4, 4.96], "In15": [-3.08, 1.27, 4.12], "O96": [-3.99, 3.58], "In8": [-2.69, -2.6, 4.21], "O88": [-1.62, 2.83, 4.65], "O120": [0.35, 1.27, 6.47], "O225": [1.47, -1.18, 6.49], "In1": [0.21, -3.07, 6.1], "O111": [-5.31, 1.75, 4.09], "O220": [3.14, 1.35, 6.14], "O87": [-3.31, 1.38, 6.19], "O84": [-2.16, 4.31, 7.04], "O90": [0.93, -4.2, 7.76], "O185": [-0.02, 3.11, 8.33], "In38": [2.98, -3.82, 7.96], "In13": [-1.01, 4.87, 8.68], "Hf146": [-0.01, -3.26, 9.53], "O60": [-1.9, -4.3, 8.96], "O174": [-2.42, 3.45, 9.62], "O56": [0.32, -5.36, 10.11]}}, "change of HSE06's formation energy in a cell of twice the area, eV": 0.01, "higher_forms_without_the_electronic_search": {"r²SCAN": [{"eV_higher": 0.62, "net_spin_moment_mu_B": 0, "new_bonds_angstrom": {"In2–O216": 2.32, "In8–O64": 2.19, "In13–O174": 2.34, "In15–O251": 2.22, "In46–O220": 2.19, "In48–O251": 2.21, "O57–O251": 1.47}, "broken_bonds_angstrom": {"In1–O57": 3.28, "In2–O79": 2.93, "In8–O57": 2.89, "In15–O64": 2.77, "In46–O64": 3.34, "In48–O64": 3.67}}, {"eV_higher": 1.0, "net_spin_moment_mu_B": 2, "new_bonds_angstrom": {"In2–O216": 2.38, "In13–O174": 2.33, "In48–O122": 2.25, "In48–O251": 2.44, "O64–O251": 1.26}, "broken_bonds_angstrom": {"In2–O79": 2.69, "In13–O90": 2.56, "In46–O64": 2.56, "In48–O64": 2.96}}, {"eV_higher": 1.12, "net_spin_moment_mu_B": 0, "new_bonds_angstrom": {"In2–O216": 2.27, "In35–O101": 2.37, "In41–O251": 2.29, "In49–O54": 2.17, "In50–O240": 2.1, "In50–O251": 2.35, "O64–O194": 1.48, "Hf138–O215": 2.47, "O194–O251": 1.43}, "broken_bonds_angstrom": {"In2–O73": 2.73, "In14–O54": 3.5, "In33–O184": 3.11, "In35–O216": 2.56, "In37–O240": 3.91, "In41–O194": 3.26, "In49–O194": 3.25, "In50–O194": 2.58}}, {"eV_higher": 1.16, "net_spin_moment_mu_B": 0, "new_bonds_angstrom": {"In13–O174": 2.31, "In48–O122": 2.38, "In48–O251": 2.49, "O64–O251": 1.44, "O226–O251": 1.47}, "broken_bonds_angstrom": {"In46–O226": 2.55}}]}}, {"charge": "+1", "formation_energy_eV": {"HSE06": -0.37, "HISS": -0.92}, "in_HSE06": {"net_spin_moment_mu_B": 1, "atoms": [{"atom": "O251", "bonds_angstrom": {"In48": 2.042, "In15": 2.05, "In50": 2.288}, "bond_angles_degrees": [96.3, 97.9, 134.3], "iao_charge": -0.85}, {"atom": "O64", "bonds_angstrom": {"O57": 1.299}, "iao_charge": -0.14, "iao_charge_in_the_clean_stack": -0.84}, {"atom": "O57", "bonds_angstrom": {"O64": 1.299, "In8": 2.218, "In1": 2.293}, "bond_angles_degrees": [103.2, 111.9, 115.9], "iao_charge": -0.25, "iao_charge_in_the_clean_stack": -0.85}, {"atom": "In13", "bonds_angstrom": {"O60": 2.047, "O185": 2.058, "O84": 2.08, "O56": 2.104, "O174": 2.205}, "iao_charge": 1.18, "iao_charge_in_the_clean_stack": 1.19}, {"atom": "O90", "bonds_angstrom": {"In38": 2.094, "In1": 2.134, "Hf146": 2.217}, "bond_angles_degrees": [104.1, 106.1, 107.4], "iao_charge": -0.83, "iao_charge_in_the_clean_stack": -0.81}, {"atom": "In15", "bonds_angstrom": {"O251": 2.05, "O87": 2.108, "O127": 2.16, "O88": 2.224, "O96": 2.281}, "iao_charge": 1.22, "iao_charge_in_the_clean_stack": 1.22}, {"atom": "O111", "bonds_angstrom": {"In12": 2.052, "In51": 2.095, "In23": 2.319}, "bond_angles_degrees": [86.6, 116.1, 155.1], "iao_charge": -0.84, "iao_charge_in_the_clean_stack": -0.82}, {"atom": "In46", "bonds_angstrom": {"O97": 2.054, "O120": 2.092, "O226": 2.111, "O220": 2.173, "O225": 2.24}, "iao_charge": 1.24, "iao_charge_in_the_clean_stack": 1.23}], "new_bonds_angstrom": {"In13–O174": 2.2, "In15–O251": 2.05, "In46–O220": 2.17, "In48–O251": 2.04, "In50–O251": 2.29, "O57–O64": 1.3}, "broken_bonds_angstrom": {"In13–O90": 2.91, "In15–O64": 2.64, "In15–O111": 2.77, "In46–O57": 3.16, "In46–O64": 3.02, "In48–O64": 3.57}, "largest_move_of_a_host_atom_angstrom": {"within 5 Å": 2.46, "beyond": 0.56}, "hirshfeld_spins": {"O64": 0.57, "O57": 0.33}, "hyperfine_couplings_MHz": [{"atom": "O64", "isotope": "O-17", "isotropic": -54.3, "principal_values": [-270.1, 51.5, 55.7]}, {"atom": "O57", "isotope": "O-17", "isotropic": -41.1, "principal_values": [-166.1, 18.8, 23.9]}, {"atom": "In8", "isotope": "In-115", "isotropic": 13.1, "principal_values": [5.2, 6.5, 27.7]}, {"atom": "O120", "isotope": "O-17", "isotropic": -7.1, "principal_values": [-14.4, -3.4, -3.4]}], "included_correction_for_periodic_images_eV": -0.01, "near_atoms_angstrom": {"O125": [1.12, -0.4, 0.7], "In28": [-1.0, -0.56, -1.35], "O67": [-1.89, -0.53, 0.64], "O74": [-0.94, 1.56, -1.22], "In48": [-0.38, -0.96, 2.13], "O209": [0.86, -1.11, -2.05], "In19": [2.24, 0.48, -1.33], "O122": [-0.72, -2.58, -0.28], "In27": [1.38, -2.31, -0.32], "In50": [-2.12, 1.48, 0.92], "O58": [2.06, 2.06, 0.11], "O251": [-1.22, 0.74, 2.89], "O194": [3.01, 1.45], "O92": [1.46, 1.31, -3.06], "O213": [3.31, -1.43, -0.83], "O97": [1.31, -0.9, 3.4], "O226": [1.67, 1.85, 3.41], "O127": [-3.69, 1.94, 2.3], "In15": [-2.82, 1.13, 4.11], "In46": [1.55, 0.42, 4.96], "O57": [-0.94, -1.53, 4.9], "O96": [-3.92, -0.81, 3.61], "In8": [-2.71, -2.65, 4.18], "In23": [-5.21, 0.4, 2.16], "O64": [-1.28, -0.45, 5.55], "O88": [-1.59, 2.89, 4.69], "O120": [0.33, 1.29, 6.42], "O225": [1.47, -1.19, 6.51], "In1": [0.23, -3.1, 6.11], "In51": [-5.45, 3.35, 2.82], "O111": [5.46, 1.67, 4.07], "O220": [3.11, 1.32, 6.18], "O87": [-3.33, 1.38, 6.14], "In12": [5.5, 2.04, 6.09], "O84": [-2.18, 4.33, 7.05], "O185": [-0.02, 3.1, 8.32], "O90": [0.94, -4.23, 7.77], "In38": [2.99, -3.86, 7.94], "In13": [-1.03, 4.85, 8.7], "Hf146": [-0.01, -3.27, 9.53], "O60": [-1.91, -4.32, 8.98], "O174": [-2.42, 3.41, 9.63], "O56": [0.32, -5.38, 10.12]}}, "change of HSE06's formation energy in a cell of twice the area, eV": 0.08, "higher_forms_without_the_electronic_search": {"HSE06": [{"eV_higher": 0.06, "net_spin_moment_mu_B": 1, "new_bonds_angstrom": {"In13–O174": 2.21, "In48–O122": 2.28, "In48–O251": 2.25, "In50–O251": 2.46, "O64–O251": 1.29}, "broken_bonds_angstrom": {"In13–O90": 2.9, "In48–O64": 3.13}}], "r²SCAN": [{"eV_higher": 0.08, "net_spin_moment_mu_B": 1, "new_bonds_angstrom": {"In13–O174": 2.32, "In48–O122": 2.32, "In48–O251": 2.24, "In50–O251": 2.46, "O64–O251": 1.32}, "broken_bonds_angstrom": {"In13–O90": 2.59, "In48–O64": 3.12}}, {"eV_higher": 0.2, "net_spin_moment_mu_B": 1, "new_bonds_angstrom": {"In13–O174": 2.38, "In48–O122": 2.37, "In48–O251": 2.33, "O64–O251": 1.34}, "broken_bonds_angstrom": {"In46–O64": 3.01, "In48–O64": 2.61}}, {"eV_higher": 0.25, "net_spin_moment_mu_B": 1, "new_bonds_angstrom": {"In2–O216": 2.42, "In13–O174": 2.29, "In14–O211": 2.33, "In19–O251": 2.36, "In27–O71": 2.25, "In27–O251": 2.25, "In35–O213": 2.21, "In39–O251": 2.23, "In45–O125": 2.31, "In48–O251": 2.15, "O125–O213": 1.47}, "broken_bonds_angstrom": {"In13–O90": 2.69, "In19–O213": 2.79, "In27–O213": 3.28, "In33–O184": 2.86, "In37–O71": 3.36, "In39–O125": 2.89, "In45–O213": 2.76, "In48–O125": 4.46}}, {"net_spin_moment_mu_B": 1, "new_bonds_angstrom": {"In2–O216": 2.35, "In41–O251": 2.13, "In49–O54": 2.28, "In50–O240": 2.12, "In50–O251": 2.21, "Hf138–O215": 2.53, "O194–O251": 1.47}, "broken_bonds_angstrom": {"In14–O54": 3.53, "In33–O184": 3.11, "In37–O240": 3.53, "In41–O194": 2.89, "In50–O194": 2.54}}, {"eV_higher": 0.32, "net_spin_moment_mu_B": 1, "new_bonds_angstrom": {"In16–O184": 2.29, "In19–O251": 2.26, "In23–O78": 2.41, "In27–O71": 2.23, "In27–O251": 2.24, "In35–O213": 2.38, "In39–O251": 2.28, "In41–O86": 2.46, "In42–O209": 2.33, "In45–O125": 2.47, "In48–O251": 2.23, "In51–O61": 2.28, "O125–O213": 1.34, "Hf138–O227": 2.45}, "broken_bonds_angstrom": {"In19–O213": 2.84, "In20–O117": 3.0, "In23–O96": 2.75, "In24–O61": 2.98, "In27–O125": 2.72, "In27–O213": 3.33, "In34–O86": 2.95, "In36–O209": 2.9, "In37–O71": 3.45, "In39–O125": 2.96, "In42–O81": 2.83, "In45–O213": 2.94, "In48–O125": 4.62, "In51–O83": 3.19, "Hf138–O184": 2.87}}, {"eV_higher": 0.43, "net_spin_moment_mu_B": 1, "new_bonds_angstrom": {"In28–O125": 2.38, "In39–O251": 2.37, "In48–O57": 2.28, "In48–O251": 2.34, "O125–O251": 1.33}, "broken_bonds_angstrom": {"In39–O125": 3.06, "In48–O125": 2.98}}, {"eV_higher": 0.84, "net_spin_moment_mu_B": 1, "new_bonds_angstrom": {"In2–O216": 2.33, "In34–O251": 2.17, "In35–O101": 2.41, "In41–O251": 2.22, "O194–O251": 1.49}, "broken_bonds_angstrom": {"In2–O79": 2.76, "In34–O194": 3.18}}]}}, {"charge": "0", "formation_energy_eV": {"HISS": 0.17}, "in_HSE06": {"net_spin_moment_mu_B": 0, "atoms": [{"atom": "O251", "bonds_angstrom": {"In50": 2.13, "In28": 2.235, "In48": 2.298, "In19": 2.359}, "bond_angles_degrees": [88.7, 94.3, 97.0, 120.3, 125.4, 133.1], "iao_charge": -0.82}, {"atom": "In2", "bonds_angstrom": {"O67": 2.037, "O223": 2.085, "O54": 2.129, "O122": 2.181, "O73": 2.306, "O216": 2.316}, "iao_charge": 1.25, "iao_charge_in_the_clean_stack": 1.25}, {"atom": "O79", "bonds_angstrom": {"In8": 2.048, "In4": 2.051, "In48": 2.153}, "bond_angles_degrees": [98.0, 111.7, 132.4], "iao_charge": -0.84, "iao_charge_in_the_clean_stack": -0.79}, {"atom": "In7", "bonds_angstrom": {"O84": 2.136, "O115": 2.147, "O85": 2.177, "O61": 2.227, "O121": 2.249}, "iao_charge": 1.25, "iao_charge_in_the_clean_stack": 1.23}, {"atom": "O88", "bonds_angstrom": {"In47": 2.128, "In15": 2.135, "In34": 2.15, "In46": 2.295}, "bond_angles_degrees": [88.5, 100.2, 100.7, 101.6, 122.1, 133.0], "iao_charge": -0.82, "iao_charge_in_the_clean_stack": -0.82}, {"atom": "In8", "bonds_angstrom": {"O79": 2.048, "O57": 2.071, "O96": 2.095, "O115": 2.231, "O112": 2.264}, "iao_charge": 1.23, "iao_charge_in_the_clean_stack": 1.21}, {"atom": "O239", "bonds_angstrom": {"In11": 2.071, "In5": 2.16, "In44": 2.2}, "bond_angles_degrees": [97.6, 117.6, 121.4], "iao_charge": -0.84, "iao_charge_in_the_clean_stack": -0.82}, {"atom": "In9", "bonds_angstrom": {"O211": 2.073, "O53": 2.117, "O71": 2.131, "O63": 2.27, "O213": 2.284, "O73": 2.371}, "iao_charge": 1.23, "iao_charge_in_the_clean_stack": 1.22}], "new_bonds_angstrom": {"In2–O216": 2.32, "In9–O73": 2.37, "In13–O174": 2.47, "In16–O74": 2.19, "In19–O251": 2.36, "In22–O209": 2.32, "In23–O67": 2.09, "In23–O78": 2.2, "In27–O71": 2.15, "In28–O92": 2.17, "In28–O248": 2.32, "In28–O251": 2.23, "In32–O78": 2.39, "In38–O225": 2.33, "In42–O213": 2.34, "In45–O125": 2.18, "In46–O88": 2.3, "In48–O66": 2.3, "In48–O122": 2.16, "In48–O251": 2.3, "In49–O127": 2.21, "In50–O64": 2.16, "In50–O251": 2.13, "O122–O209": 1.44, "Hf138–O227": 2.38}, "broken_bonds_angstrom": {"In2–O79": 3.58, "In7–O88": 3.47, "In8–O239": 2.9, "In9–O94": 3.38, "In19–O209": 3.94, "In20–O117": 3.39, "In22–O122": 2.69, "In23–O73": 3.34, "In23–O96": 3.09, "In23–O111": 2.68, "In27–O122": 2.98, "In28–O67": 3.45, "In28–O122": 2.98, "In32–O83": 2.83, "In36–O209": 3.13, "In37–O71": 3.2, "In42–O81": 2.83, "In45–O213": 3.83, "In46–O225": 3.55, "In48–O67": 3.63, "In48–O125": 2.99, "In50–O78": 3.73}, "largest_move_of_a_host_atom_angstrom": {"within 5 Å": 2.13, "beyond": 1.37}, "included_correction_for_periodic_images_eV": -0.01, "near_atoms_angstrom": {"O251": [0.0, 0.0, 0.0], "In50": [-1.54, 1.13, 0.93], "In28": [-1.07, -0.39, -1.92], "In48": [0.01, -1.39, 1.83], "In19": [2.03, 0.6, -1.05], "O209": [-0.59, -2.35, -0.97], "O122": [-1.22, -2.33, 0.33], "O125": [2.61, -0.74, 0.5], "O92": [0.59, 0.81, -2.64], "O74": [-1.9, 1.65, -1.34], "O64": [-1.03, 0.17, 2.8], "In27": [1.61, -2.47, -0.57], "O58": [2.15, 2.12, 0.43], "O67": [-3.24, -0.15, 0.76], "O194": [-0.52, 2.92, 1.55], "O213": [2.37, -1.31, -2.19], "O97": [1.62, -0.81, 3.11], "O216": [-3.0, -1.2, -2.02], "In2": [-3.37, -2.07, 0.09], "O79": [-1.21, -2.85, 2.84], "In46": [0.41, 0.42, 4.42], "O71": [3.53, -3.4, -0.32], "In34": [0.41, 3.4, 3.55], "O54": [-2.94, -3.89, -0.93], "In15": [-2.87, 1.29, 4.01], "In4": [0.03, -4.47, 2.6], "O88": [-1.03, 2.2, 4.6], "O96": [-3.57, -0.68, 3.79], "In8": [-2.14, -2.06, 4.48], "In9": [4.21, -2.67, -2.2], "O57": [-0.45, -1.25, 5.36], "O73": [-5.47, -1.45, -0.64], "O223": [-4.7, -3.28, 1.16], "O85": [-1.11, 4.94, 3.54], "O211": [5.42, -1.38, -3.29], "O63": [3.56, -4.5, -3.37], "O53": [-5.12, -3.97, -2.2], "O121": [-3.78, 5.06, 3.09], "O115": [-1.79, -3.92, 5.66], "In47": [-1.25, 2.29, 6.71], "In44": [-4.98, -1.34, 5.12], "O112": [-3.24, -1.57, 6.4], "In11": [-5.24, -4.29, 2.86], "O239": [-4.66, -3.47, 4.67], "In7": [-2.67, 5.23, 5.03], "O84": [-2.0, 4.32, 6.85], "O61": [-4.53, 4.25, 5.78], "In5": [5.38, -4.92, 5.95]}}, "higher_forms_without_the_electronic_search": {"HSE06": [{"net_spin_moment_mu_B": 0, "new_bonds_angstrom": {"In9–O125": 2.24, "In19–O251": 2.18, "In27–O71": 2.23, "In27–O251": 2.17, "In35–O213": 2.18, "In39–O251": 2.27, "In48–O251": 2.3, "In51–O61": 2.32, "O125–O213": 1.44}, "broken_bonds_angstrom": {"In9–O213": 2.83, "In19–O209": 2.73, "In19–O213": 2.77, "In24–O61": 3.02, "In27–O125": 2.52, "In27–O213": 3.34, "In37–O71": 3.37, "In39–O125": 4.07, "In48–O125": 5.01, "In51–O83": 3.07}}], "r²SCAN": [{"eV_higher": 0.1, "net_spin_moment_mu_B": 0, "new_bonds_angstrom": {"In9–O125": 2.23, "In16–O184": 2.35, "In19–O251": 2.17, "In27–O71": 2.26, "In27–O251": 2.18, "In35–O213": 2.19, "In39–O251": 2.33, "In48–O251": 2.29, "In51–O61": 2.31, "O125–O213": 1.47, "Hf138–O227": 2.59}, "broken_bonds_angstrom": {"In9–O213": 2.83, "In19–O209": 2.73, "In19–O213": 2.77, "In24–O61": 3.0, "In27–O213": 3.32, "In34–O86": 2.75, "In37–O71": 3.4, "In39–O125": 4.1, "In42–O81": 2.77, "In48–O125": 4.98, "In51–O83": 3.09}}, {"eV_higher": 0.34, "net_spin_moment_mu_B": 0, "new_bonds_angstrom": {"In14–O211": 2.47, "In16–O184": 2.42, "In19–O251": 2.28, "In27–O71": 2.26, "In27–O251": 2.25, "In35–O213": 2.21, "In39–O251": 2.29, "In45–O125": 2.3, "In48–O251": 2.18, "In51–O61": 2.33, "O125–O213": 1.47, "Hf138–O227": 2.58}, "broken_bonds_angstrom": {"In19–O213": 2.82, "In24–O61": 3.01, "In27–O213": 3.29, "In34–O86": 2.75, "In36–O209": 2.7, "In37–O71": 3.37, "In39–O125": 2.97, "In42–O81": 2.8, "In45–O213": 2.79, "In48–O125": 4.53, "In51–O83": 3.07}}, {"eV_higher": 0.38, "net_spin_moment_mu_B": 0, "new_bonds_angstrom": {"In28–O251": 2.32, "In48–O57": 2.46, "In48–O251": 2.17, "O125–O251": 1.47}, "broken_bonds_angstrom": {"In48–O125": 2.99}}, {"eV_higher": 0.48, "net_spin_moment_mu_B": 0, "new_bonds_angstrom": {"In13–O174": 2.33, "In15–O251": 2.06, "In46–O220": 2.45, "In48–O251": 2.04, "In50–O251": 2.22, "O57–O64": 1.47}, "broken_bonds_angstrom": {"In13–O90": 2.63, "In15–O111": 3.06, "In46–O57": 2.88, "In48–O64": 3.31}}, {"eV_higher": 0.57, "net_spin_moment_mu_B": 0, "new_bonds_angstrom": {"In13–O174": 2.26, "In34–O64": 2.5, "In48–O122": 2.34, "In48–O251": 2.1, "In50–O251": 2.26, "O64–O251": 1.45}, "broken_bonds_angstrom": {"In13–O90": 2.77, "In34–O86": 2.72, "In48–O64": 3.2}}, {"eV_higher": 0.6, "net_spin_moment_mu_B": 0, "new_bonds_angstrom": {"In13–O174": 2.32, "In34–O251": 2.38, "In48–O251": 2.41, "In50–O251": 2.3, "O64–O251": 1.5}, "broken_bonds_angstrom": {"In13–O90": 2.63}}, {"eV_higher": 0.68, "net_spin_moment_mu_B": 0, "new_bonds_angstrom": {"In28–O125": 2.28, "In39–O251": 2.31, "In48–O57": 2.44, "In48–O251": 2.2, "O125–O251": 1.46}, "broken_bonds_angstrom": {"In39–O125": 2.94, "In48–O125": 2.86}}, {"eV_higher": 0.91, "net_spin_moment_mu_B": 0, "new_bonds_angstrom": {"In49–O251": 2.11, "In50–O251": 2.07, "O194–O251": 1.45}, "broken_bonds_angstrom": {"In49–O194": 3.03, "In50–O194": 3.03}}, {"eV_higher": 0.97, "net_spin_moment_mu_B": 0, "new_bonds_angstrom": {"In41–O251": 2.12, "In50–O251": 2.11, "O194–O251": 1.46}, "broken_bonds_angstrom": {"In41–O194": 2.88, "In50–O194": 2.65}}, {"eV_higher": 1.62, "net_spin_moment_mu_B": 2, "new_bonds_angstrom": {"In2–O216": 2.35, "In16–O74": 2.38, "In28–O251": 2.17, "In48–O122": 2.4, "In48–O251": 2.14, "In50–O251": 2.2}, "broken_bonds_angstrom": {"In2–O79": 2.93, "In28–O67": 3.26, "In48–O125": 2.69}}]}}, {"charge": "−1", "formation_energy_eV": {"HSE06": 3.08, "HISS": 3.28, "r²SCAN": 2.05}, "in_HSE06": {"net_spin_moment_mu_B": 1, "atoms": [{"atom": "O251", "bonds_angstrom": {"In50": 2.12, "In48": 2.135, "In28": 2.184}, "bond_angles_degrees": [92.3, 95.4, 125.4], "iao_charge": -0.83}, {"atom": "O122", "bonds_angstrom": {"In48": 2.146, "In2": 2.186, "In22": 2.269}, "bond_angles_degrees": [101.0, 119.5, 138.5], "iao_charge": -0.52, "iao_charge_in_the_clean_stack": -0.85}, {"atom": "In2", "bonds_angstrom": {"O67": 2.039, "O223": 2.1, "O54": 2.122, "O122": 2.186, "O73": 2.201, "O216": 2.376}, "iao_charge": 1.24, "iao_charge_in_the_clean_stack": 1.25}, {"atom": "O79", "bonds_angstrom": {"In8": 2.065, "In4": 2.084, "In48": 2.117}, "bond_angles_degrees": [99.7, 114.3, 134.6], "iao_charge": -0.79, "iao_charge_in_the_clean_stack": -0.79}, {"atom": "In8", "bonds_angstrom": {"O79": 2.065, "O96": 2.096, "O57": 2.097, "O112": 2.212, "O115": 2.23}, "iao_charge": 1.23, "iao_charge_in_the_clean_stack": 1.21}, {"atom": "O239", "bonds_angstrom": {"In11": 2.081, "In5": 2.154, "In44": 2.197}, "bond_angles_degrees": [96.0, 118.8, 123.2], "iao_charge": -0.84, "iao_charge_in_the_clean_stack": -0.82}, {"atom": "In19", "bonds_angstrom": {"O58": 2.105, "O101": 2.112, "O125": 2.141, "O92": 2.164, "O213": 2.168}, "iao_charge": 1.21, "iao_charge_in_the_clean_stack": 1.22}, {"atom": "O209", "bonds_angstrom": {"In28": 2.046, "In27": 2.126, "In22": 2.249, "In36": 2.41}, "bond_angles_degrees": [85.1, 93.8, 96.1, 116.9, 118.3, 136.7], "iao_charge": -0.78, "iao_charge_in_the_clean_stack": -0.81}], "new_bonds_angstrom": {"In2–O216": 2.38, "In13–O174": 2.48, "In16–O74": 2.18, "In22–O209": 2.25, "In23–O67": 2.1, "In23–O78": 2.18, "In27–O71": 2.2, "In28–O92": 2.17, "In28–O251": 2.18, "In32–O78": 2.41, "In33–O242": 2.5, "In38–O225": 2.45, "In42–O213": 2.32, "In45–O125": 2.17, "In48–O66": 2.49, "In48–O122": 2.15, "In48–O251": 2.13, "In49–O127": 2.27, "In50–O64": 2.23, "In50–O251": 2.12, "Hf138–O227": 2.37, "Hf170–O189": 2.74}, "broken_bonds_angstrom": {"In2–O79": 3.61, "In8–O239": 2.79, "In19–O209": 3.76, "In20–O117": 3.27, "In23–O96": 3.17, "In23–O111": 2.95, "In27–O122": 3.1, "In28–O67": 3.27, "In28–O122": 3.19, "In32–O83": 2.68, "In37–O71": 3.15, "In42–O81": 2.82, "In45–O213": 3.77, "In46–O225": 3.38, "In48–O67": 3.27, "In48–O125": 3.11, "In50–O78": 3.71}, "largest_move_of_a_host_atom_angstrom": {"within 5 Å": 1.62, "beyond": 0.91}, "hirshfeld_spins": {"O122": 0.69, "O209": 0.14, "O79": 0.14}, "hyperfine_couplings_MHz": [{"atom": "O122", "isotope": "O-17", "isotropic": -45.5, "principal_values": [-279.7, 71.1, 72.1]}, {"atom": "O79", "isotope": "O-17", "isotropic": -48.3, "principal_values": [-98.9, -23.4, -22.7]}, {"atom": "O209", "isotope": "O-17", "isotropic": -29.5, "principal_values": [-81.6, -3.6, -3.2]}, {"atom": "In2", "isotope": "In-115", "isotropic": -67.5, "principal_values": [-72.3, -66.5, -63.7]}], "localised_orbitals": [{"eV": 2.96, "spin": "down", "filling": 0.0, "share_on_the_near_atoms": 0.74, "largest_shares": {"O122": 0.6, "O209": 0.13, "O79": 0.12}}], "included_correction_for_periodic_images_eV": 0.03, "near_atoms_angstrom": {"O251": [-0.07, 0.04, 0.19], "In28": [-1.12, -1.69], "In50": [-1.54, 1.31, 1.03], "In48": [-0.11, -1.27, 1.88], "In19": [2.08, 0.71, -1.07], "O209": [-0.3, -2.16, -1.55], "O125": [2.61, -0.63, 0.52], "O92": [0.54, 0.78, -2.58], "O74": [-1.85, 1.75, -1.25], "In27": [1.58, -2.31, -0.57], "O122": [-1.29, -2.52, 0.58], "O58": [2.13, 2.18, 0.43], "O67": [-3.03, -0.12, 0.96], "O64": [0.39, 3.0], "O213": [2.44, -1.13, -2.15], "O194": [-0.52, 3.05, 1.58], "O97": [1.58, -0.83, 3.1], "O216": [-3.04, -1.1, -2.02], "In2": [-3.36, -1.97, 0.17], "O79": [-1.16, -2.79, 2.91], "In22": [-0.97, -4.2, -0.9], "O101": [3.61, 1.92, -1.88], "In36": [0.39, -3.26, -3.59], "O54": [-3.01, -3.73, -0.97], "In4": [0.1, -4.41, 2.54], "O96": [-3.55, -0.69, 3.82], "O73": [-5.27, -0.94, -0.19], "In8": [-2.22, -2.12, 4.56], "O57": [-0.5, -1.28, 5.42], "O223": [-4.73, -3.25, 1.12], "O115": [-1.8, -4.0, 5.68], "In44": [-5.05, -1.31, 5.06], "In11": [-5.24, -4.32, 2.81], "O112": [-3.31, -1.65, 6.42], "O239": [-4.69, -3.43, 4.6], "In5": [5.43, -4.93, 5.88]}}, "higher_forms_without_the_electronic_search": {"r²SCAN": [{"eV_higher": 0.57, "net_spin_moment_mu_B": 1, "new_bonds_angstrom": {"In16–O74": 2.19, "In19–O251": 2.29, "In23–O78": 2.26, "In28–O251": 2.2, "In42–O209": 2.3, "In48–O122": 2.3, "In48–O251": 2.2, "In49–O223": 2.41, "In50–O64": 2.33, "In50–O251": 2.22}, "broken_bonds_angstrom": {"In19–O209": 2.69, "In19–O213": 3.07, "In23–O111": 2.87, "In42–O81": 2.85, "In45–O223": 3.59, "In46–O225": 2.95, "In48–O125": 2.82, "In50–O78": 3.33}}, {"eV_higher": 0.84, "net_spin_moment_mu_B": 1, "new_bonds_angstrom": {"In2–O216": 2.4, "In16–O74": 2.35, "In28–O251": 2.15, "In48–O251": 2.15, "In50–O251": 2.19}, "broken_bonds_angstrom": {"In2–O79": 2.89, "In23–O111": 2.66, "In28–O67": 3.22, "In48–O125": 2.72}}]}}, {"charge": "−2", "formation_energy_eV": {"HSE06": 4.63, "HISS": 5.2, "r²SCAN": 2.98}, "in_HSE06": {"net_spin_moment_mu_B": 0, "atoms": [{"atom": "O251", "bonds_angstrom": {"In50": 2.122, "In28": 2.143, "In48": 2.151}, "bond_angles_degrees": [91.9, 94.8, 118.5], "iao_charge": -0.83}, {"atom": "In2", "bonds_angstrom": {"O67": 2.066, "O122": 2.067, "O223": 2.107, "O54": 2.152, "O73": 2.217, "O216": 2.426}, "iao_charge": 1.23, "iao_charge_in_the_clean_stack": 1.25}, {"atom": "O79", "bonds_angstrom": {"In8": 2.014, "In4": 2.056, "In48": 2.087}, "bond_angles_degrees": [100.0, 116.3, 142.0], "iao_charge": -0.83, "iao_charge_in_the_clean_stack": -0.79}, {"atom": "In8", "bonds_angstrom": {"O79": 2.014, "O96": 2.102, "O57": 2.124, "O112": 2.157, "O115": 2.275}, "iao_charge": 1.23, "iao_charge_in_the_clean_stack": 1.21}, {"atom": "O239", "bonds_angstrom": {"In11": 2.088, "In5": 2.133, "In44": 2.18}, "bond_angles_degrees": [95.7, 119.5, 123.2], "iao_charge": -0.84, "iao_charge_in_the_clean_stack": -0.82}, {"atom": "In17", "bonds_angstrom": {"O91": 2.076, "O203": 2.145, "O225": 2.186, "O120": 2.193, "O102": 2.243, "O57": 2.306}, "iao_charge": 1.2, "iao_charge_in_the_clean_stack": 1.19}, {"atom": "O126", "bonds_angstrom": {"Hf146": 1.957, "Hf156": 2.153, "In38": 2.305}, "bond_angles_degrees": [99.5, 123.1, 134.6], "iao_charge": -0.76}, {"atom": "In19", "bonds_angstrom": {"O101": 2.103, "O58": 2.104, "O125": 2.149, "O213": 2.154, "O92": 2.159}, "iao_charge": 1.21, "iao_charge_in_the_clean_stack": 1.22}], "new_bonds_angstrom": {"In2–O216": 2.43, "In13–O174": 2.42, "In16–O74": 2.18, "In17–O57": 2.31, "In22–O209": 2.36, "In23–O67": 2.08, "In23–O78": 2.16, "In27–O71": 2.19, "In28–O92": 2.21, "In28–O251": 2.14, "In32–O78": 2.44, "In38–O225": 2.41, "In42–O213": 2.3, "In45–O125": 2.18, "In48–O122": 2.06, "In48–O251": 2.15, "In49–O127": 2.3, "In50–O64": 2.25, "In50–O251": 2.12, "Hf138–O227": 2.38, "Hf170–O189": 2.69}, "broken_bonds_angstrom": {"In2–O79": 3.79, "In8–O239": 2.83, "In17–O126": 2.82, "In19–O209": 3.63, "In20–O117": 3.28, "In23–O96": 3.23, "In23–O111": 3.01, "In24–O174": 2.8, "In27–O122": 3.15, "In28–O67": 3.22, "In28–O122": 3.01, "In32–O83": 2.6, "In37–O71": 3.13, "In42–O81": 2.87, "In45–O213": 3.74, "In46–O225": 3.47, "In48–O67": 3.16, "In48–O125": 3.27, "In50–O78": 3.71, "In51–O83": 2.61, "O129–Hf147": 3.06}, "largest_move_of_a_host_atom_angstrom": {"within 5 Å": 1.61, "beyond": 0.92}, "included_correction_for_periodic_images_eV": 0.16, "near_atoms_angstrom": {"O251": [-0.06, 0.08, 0.23], "In28": [-1.11, -0.3, -1.6], "In48": [-0.26, -1.32, 1.84], "In50": [-1.57, 1.34], "In19": [2.09, 0.76, -1.08], "O209": [-0.1, -2.04, -1.8], "O92": [0.54, 0.8, -2.57], "O125": [2.64, -0.6, 0.49], "In27": [1.61, -2.25, -0.6], "O122": [-1.34, -2.45, 0.5], "O74": [-1.87, 1.76, -1.23], "O58": [2.11, 2.21, 0.44], "O67": [-3.04, -0.09, 0.98], "O64": [-1.1, 0.41, 3.03], "O194": [-0.54, 3.06, 1.58], "O97": [1.51, -0.86, 3.03], "O213": [2.54, -1.05, -2.17], "O216": [-3.01, -1.09, -2.02], "In2": [-3.33, -1.99, 0.21], "O79": [-1.03, -2.79, 3.11], "O101": [3.59, 2.0, -1.87], "O54": [-3.04, -3.75, -0.99], "In4": [0.08, -4.41, 2.51], "O96": [-3.55, -0.72, 3.83], "O73": [-5.24, -0.94, -0.19], "In8": [-2.21, -2.14, 4.61], "O57": [-0.48, -1.29, 5.5], "O223": [-4.75, -3.25, 1.13], "O120": [1.14, 6.32], "In44": [-5.08, -1.33, 5.0], "O115": [-1.81, -4.08, 5.72], "O225": [1.82, -1.74, 6.87], "In11": [-5.27, -4.35, 2.78], "O112": [-3.32, -1.7, 6.41], "O239": [-4.72, -3.44, 4.58], "In17": [0.12, -0.59, 7.62], "O91": [-0.86, -2.38, 7.98], "O102": [-1.55, 0.76, 8.27], "In38": [2.82, -3.58, 8.06], "In5": [5.42, -4.92, 5.84], "O203": [0.33, 9.44], "O126": [1.53, -2.24, 9.43], "Hf146": [-0.01, -3.42, 9.68], "Hf156": [2.31, -0.53, 10.48]}}, "higher_forms_without_the_electronic_search": {"HSE06": [{"eV_higher": 0.3, "net_spin_moment_mu_B": 0, "new_bonds_angstrom": {"In16–O74": 2.12, "In19–O251": 2.21, "In22–O75": 2.28, "In22–O240": 2.3, "In23–O67": 2.26, "In23–O78": 2.31, "In28–O92": 2.44, "In28–O251": 2.16, "In32–O78": 2.4, "In42–O209": 2.24, "In45–O125": 2.2, "In48–O122": 2.1, "In48–O251": 2.14, "In49–O223": 2.44, "In50–O64": 2.3, "In50–O251": 2.09}, "broken_bonds_angstrom": {"In2–O73": 3.13, "In9–O94": 3.01, "In14–O77": 3.22, "In19–O209": 3.27, "In19–O213": 3.11, "In22–O122": 3.35, "In23–O96": 2.83, "In23–O111": 3.07, "In27–O125": 2.81, "In28–O67": 2.91, "In42–O81": 2.91, "In45–O223": 4.19, "In46–O225": 3.2, "In48–O67": 3.14, "In50–O78": 3.42}}], "r²SCAN": [{"eV_higher": 0.19, "net_spin_moment_mu_B": 0, "new_bonds_angstrom": {"In16–O74": 2.12, "In19–O251": 2.21, "In22–O240": 2.3, "In23–O67": 2.27, "In23–O78": 2.38, "In28–O92": 2.46, "In28–O251": 2.16, "In32–O78": 2.37, "In42–O209": 2.26, "In45–O125": 2.2, "In48–O122": 2.11, "In48–O251": 2.15, "In49–O223": 2.41, "In50–O64": 2.31, "In50–O251": 2.1}, "broken_bonds_angstrom": {"In2–O73": 3.03, "In9–O94": 2.91, "In14–O77": 3.18, "In19–O209": 3.25, "In19–O213": 3.0, "In22–O122": 3.33, "In23–O96": 2.62, "In23–O111": 2.99, "In27–O125": 2.8, "In28–O67": 2.86, "In42–O81": 2.87, "In45–O223": 4.17, "In46–O225": 3.19, "In48–O67": 3.13, "In50–O78": 3.39}}]}}], "to_add_to_HSE06's_formation_energies_eV": {"with O from amorphous In₂O₃ that is in equilibrium with the element In": 2.47}, "agreement_of_the_functionals": {"formation_energies_of_one_sign": "4 of 5"}, "run_times": ["r²SCAN relaxation in our DFT code, 22 runs (250 to 251 atoms): 114 to 3,831 s each on 16 vCPUs (AMD EPYC, AMD EPYC 9755, Intel Xeon).", "search of the defect's forms with the learned potential PET-MAD, 2 runs (251 atoms): 282 to 321 s each on 16 vCPUs (Intel Xeon).", "r²SCAN single point with a search for lower states in our DFT code (250 atoms): 163 s on 32 vCPUs (AMD EPYC).", "r²SCAN rough single points on the proposed forms in our DFT code, 7 runs (251 atoms): 155 to 462 s each on 16 vCPUs (AMD EPYC, AMD EPYC 9755, Intel Xeon).", "r²SCAN relaxation in our DFT code, 30 runs (250 to 251 atoms): 13 to 43 s each on one H100.", "relaxations with a learned potential, and not DFT, 9 runs (251 atoms): 5 to 22 s each on one shared H100.", "r²SCAN single point with a search for lower states in our DFT code, 8 runs (251 atoms): 17 to 21 s each on one H100.", "HSE06 relaxation in our DFT code (250 atoms): 29 s on one H200.", "HSE06 single point with a search for lower states in our DFT code (250 atoms): 55 s on one H200.", "HSE06 relaxation in our DFT code, 13 runs (251 to 501 atoms): 23 to 249 s each on one H100.", "HSE06 single point with a search for lower states in our DFT code, 8 runs (251 atoms): 61 to 199 s each on one H100.", "HISS single point with a search for lower states in our DFT code, 5 runs (251 atoms): 76 to 103 s each on one H100.", "HISS single point with a search for lower states in our DFT code (250 atoms): 83 s on one H200.", "TASK single point with a search for lower states in our DFT code, 5 runs (251 atoms): 17 to 24 s each on one H100.", "TASK single point with a search for lower states in our DFT code (250 atoms): 154 s on 32 vCPUs (AMD EPYC).", "HSE06 relaxation in our DFT code (500 atoms): 877 s on 60 vCPUs (Intel Xeon)."]}